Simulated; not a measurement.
{"material": "amorphous SiO₂/largely crystalline HfO₂ with an oxide layer of Ge, at 10.9×10¹⁴ cations/cm²", "family": "thinner and thicker dipole layers between amorphous silica and largely crystalline hafnia", "design": {"dopant": "Ge", "codopant": null, "share": 50, "cations": 12}, "added_cations_1e14_per_cm2": {"Ge": 10.88}, "method": "Learned potentials made this structure. NEP89 quenched the two films, and PET-MAD relaxed them, and then, with every mass set to 25 u, melted the middle of the stack at 5000 K, held it at 3200 K for 4.5 ps, cooled it to 1400 K in 9 ps and then to 100 K, and relaxed it. r²SCAN at 500 eV (PAW, Γ point, dipole correction) then relaxed it for up to 12 steps, towards 0.12 eV/Å. Atoms tagged 0 stayed where the potentials put them, and those tagged 2 moved as one body. The undoped stacks' and crystalline oxides' values were calculated beforehand in the DFT code, with the same PAW files. A threshold shift is the vacuum step of a blank, which is the same stack with a layer of HfO₂, less this stack's. The blank's layer has as many cations as this one. What HSE06 adds to the blank is taken from a blank with eight. No cell was tested for whether bonds still join the silica to the hafnia.", "check_against_measurements": "At this dose the method failed its check. With La, Al and Y, mean shifts from the blank were 0.37 V off, where predicting no shift gives 0.29, though the three came out in the measured order. From the stack with no layer, which wasn't the check's zero, they were 0.20 V off. The measured values were interpolated or scaled from other doses, and the other elements and quantities are unchecked at this one. No measured shift was compared for Ge.", "limits": "There is no silicon channel, gate metal or fixed charge, and the layer was put at the interface by hand. The potentials have no explicit long-range electrostatics. PET-MAD's energies favour large dipoles more than r²SCAN's do, so it probably exaggerates differences between layers. The slab's free faces can set its gap. The melt's height is fixed by an assumed volume for each oxide, which the added thickness mostly repeats.", "note": "This is one small glass. Its step scatters from glass to glass by 0.6 to 1.2 V, depending on the layer, so only the mean of many is a prediction. A state's shares are as the DFT code divides it among the atoms, and another division would give other shares.", "zero_of_the_shifts": "The blank only adds HfO₂ to HfO₂, which should shift nothing, yet its vacuum step lies 0.41 ± 0.05 V from that of the stack with no layer, for an unknown cause. So the zero of these shifts is unsure by about that much, and those from the blank were mostly more negative than the measured ones. This layer's mean shift is negative from the blank and positive from the stack with no layer, so the calculation doesn't show which way it moves a threshold.", "threshold_shift_of_all_cells_V": {"mean": -0.323, "standard_error": 0.074, "cells": 127, "mean_from_the_stack_with_no_layer": 0.088}, "r2SCAN": {"vacuum_step_hafnia_less_silica_eV": -1.967, "slab_gap_eV": 3.518, "highest_filled_state_shares": {"O": 0.95, "Si": 0.0, "Hf": 0.03, "Ge": 0.01}, "lowest_empty_state_shares": {"O": 0.6, "Si": 0.03, "Hf": 0.05, "Ge": 0.32}, "threshold_shift_V": -0.355, "largest_force_left_eV_per_angstrom": 0.044, "dopants": {"Ge": {"effective_coordination_number": 4.26, "oxygen_bond_angstrom": 1.785, "share_of_its_oxygens_on_Si": 0.31, "share_of_its_oxygens_on_Hf": 0.55}}, "Si_O_Si_bridges": 41, "oxygens_on_one_Si": 14, "O_O_bonds": 0}, "structure_from_the_learned_potentials": {"cell_angstrom": [10.5, 10.5, 31.0], "elements": "O O O O O Si Si O Si Si Si Si O O O O O O Si O O O Si O Si Si O Si Si O O O O O O Si O O O O Si O O O O Si Si Si O O O Si Si Si O O O O O O O Si O O O Si O O Si Si O O Hf Hf O Hf Hf O Hf O O O O O Hf O O O O Hf O O Hf Hf Hf Hf Hf O Hf O O Hf Hf O O O O O O O O Hf O O Hf O Hf O O O O O Hf O O Hf O O O O O Hf O O O O Hf O Hf O O O Hf O O O Ge O O O O O Ge O Ge Ge O O Ge O O O O O O O Ge O Ge Ge O O O Ge Ge Ge O O O Ge", "tags": "111000101010110100111100010011000101110011101011010100111101110001110000212121122211121111122121111122212111222222222221211111122122211121121222111111111111111111111111111111111111", "positions_angstrom": [[7.199, 0.645, 10.12], [1.18, 7.938, 9.938], [5.863, 3.984, 13.748], [3.056, 2.138, 5.607], [9.836, 2.84, 7.899], [6.588, 8.017, 8.856], [8.797, 6.52, 12.203], [6.633, 6.939, 7.652], [2.736, 8.224, 9.615], [5.746, 5.693, 7.164], [1.786, 4.572, 12.422], [9.728, 3.36, 6.345], [9.351, 9.993, 10.88], [8.435, 3.655, 14.143], [7.892, 8.933, 8.702], [2.695, 0.833, 11.564], [4.562, 0.267, 6.774], [6.863, 2.815, 7.839], [5.049, 7.472, 11.435], [4.523, 2.812, 16.361], [2.961, 4.919, 13.474], [6.228, 7.367, 10.3], [1.737, 2.535, 6.44], [1.404, 1.349, 7.516], [3.181, 6.99, 7.02], [0.524, 6.474, 10.228], [0.522, 5.616, 8.849], [4.098, 9.515, 7.641], [10.012, 10.43, 12.306], [3.414, 9.701, 13.435], [2.936, 9.624, 8.792], [5.341, 8.984, 8.53], [10.031, 4.957, 6.47], [0.223, 1.389, 12.308], [1.696, 6.51, 6.618], [1.451, 1.83, 11.329], [3.655, 8.094, 10.926], [4.348, 5.352, 15.668], [3.284, 7.019, 8.654], [5.412, 4.876, 8.525], [3.778, 0.681, 12.784], [0.728, 1.719, 9.908], [4.904, 6.028, 12.162], [1.871, 3.975, 7.209], [2.091, 3.295, 11.485], [6.883, 3.196, 6.245], [0.105, 7.083, 14.671], [7.382, 3.86, 12.945], [3.531, 8.483, 6.518], [6.374, 1.523, 15.021], [0.426, 2.668, 5.484], [6.557, 8.03, 13.682], [5.512, 3.273, 8.64], [0.095, 1.511, 8.472], [9.484, 6.682, 10.748], [7.884, 7.712, 12.795], [0.056, 5.687, 15.52], [1.595, 7.738, 14.609], [6.562, 4.777, 6.115], [5.242, 0.859, 12.054], [5.52, 2.693, 10.137], [8.459, 10.247, 9.533], [9.449, 0.382, 8.374], [4.343, 6.039, 6.439], [8.344, 2.953, 5.637], [6.304, 1.628, 11.086], [1.412, 5.77, 11.39], [5.522, 8.523, 12.575], [0.892, 5.282, 7.31], [4.426, 1.811, 6.398], [4.299, 2.592, 7.821], [5.72, 2.302, 5.549], [7.474, 1.776, 25.086], [3.962, 2.784, 21.33], [2.221, 0.632, 25.505], [9.33, 10.163, 19.857], [3.974, 1.783, 25.085], [5.356, 9.528, 21.852], [0.317, 2.926, 21.406], [2.218, 5.886, 25.513], [0.471, 3.036, 23.506], [9.221, 8.326, 25.454], [5.802, 6.895, 21.599], [0.792, 3.978, 19.798], [1.99, 5.622, 20.224], [5.726, 0.632, 25.508], [1.396, 0.186, 15.133], [7.337, 7.207, 16.97], [9.725, 9.156, 21.574], [7.622, 2.657, 21.478], [9.157, 4.004, 21.903], [0.469, 5.561, 23.698], [3.969, 7.036, 25.083], [2.825, 1.4, 15.91], [9.222, 9.694, 23.976], [3.652, 4.293, 17.554], [7.683, 7.659, 21.472], [5.633, 4.176, 21.791], [5.685, 5.402, 20.096], [0.508, 4.041, 13.264], [9.219, 5.884, 25.516], [0.471, 1.779, 25.086], [5.723, 9.697, 23.98], [5.806, 1.666, 21.426], [5.721, 5.888, 25.512], [2.038, 1.75, 21.589], [7.622, 1.137, 19.526], [4.058, 3.827, 19.584], [7.474, 0.311, 23.688], [5.721, 3.074, 25.46], [9.222, 3.071, 25.468], [2.22, 9.7, 23.976], [2.218, 8.327, 25.449], [0.47, 8.287, 23.496], [7.472, 7.033, 25.085], [0.47, 0.314, 23.69], [9.221, 4.443, 23.993], [7.481, 3.034, 23.507], [5.718, 8.328, 25.455], [6.033, 10.268, 17.758], [3.972, 8.288, 23.496], [7.434, 6.567, 19.706], [0.328, 4.147, 17.733], [0.816, 0.126, 19.603], [9.654, 2.612, 18.514], [5.791, 0.035, 20.177], [3.866, 6.399, 20.12], [7.476, 8.283, 23.498], [3.97, 5.56, 23.7], [3.507, 10.364, 16.944], [3.975, 0.314, 23.692], [5.721, 4.448, 23.99], [2.223, 3.074, 25.46], [4.714, 7.742, 16.697], [2.103, 6.987, 21.927], [7.225, 3.754, 19.754], [0.47, 7.035, 25.082], [6.935, 9.149, 14.786], [3.965, 7.986, 21.413], [9.22, 0.627, 25.506], [9.318, 6.716, 22.059], [7.473, 5.56, 23.699], [2.218, 4.447, 23.989], [3.973, 3.036, 23.503], [9.342, 1.502, 21.297], [3.536, 1.692, 14.031], [2.24, 0.327, 20.557], [8.504, 0.087, 16.378], [0.624, 9.315, 12.692], [2.153, 2.876, 17.163], [8.91, 10.492, 13.496], [5.954, 6.727, 14.484], [10.039, 4.147, 14.686], [2.055, 5.372, 18.08], [5.88, 6.264, 16.479], [4.619, 5.435, 13.842], [6.863, 4.698, 16.111], [7.287, 2.558, 12.006], [6.875, 0.697, 16.499], [10.018, 6.529, 13.261], [9.634, 8.223, 15.304], [5.327, 5.448, 18.051], [9.175, 8.559, 18.658], [9.477, 5.566, 18.036], [2.308, 4.237, 21.832], [4.467, 9.004, 19.413], [0.334, 7.596, 21.707], [10.307, 3.157, 16.03], [8.487, 6.972, 18.275], [8.645, 9.589, 14.947], [3.812, 0.997, 20.034], [2.451, 9.507, 21.689], [7.458, 9.384, 20.477], [1.791, 9.401, 14.022], [6.07, 3.233, 15.595], [4.569, 9.163, 17.62], [6.985, 2.345, 17.221], [0.576, 7.017, 20.037], [7.853, 5.19, 12.16], [7.973, 2.651, 18.609]]}, "structure_after_r2SCAN": {"cell_angstrom": [10.5, 10.5, 31.0], "elements": "O O O O O Si Si O Si Si Si Si O O O O O O Si O O O Si O Si Si O Si Si O O O O O O Si O O O O Si O O O O Si Si Si O O O Si Si Si O O O O O O O Si O O O Si O O Si Si O O Hf Hf O Hf Hf O Hf O O O O O Hf O O O O Hf O O Hf Hf Hf Hf Hf O Hf O O Hf Hf O O O O O O O O Hf O O Hf O Hf O O O O O Hf O O Hf O O O O O Hf O O O O Hf O Hf O O O Hf O O O Ge O O O O O Ge O Ge Ge O O Ge O O O O O O O Ge O Ge Ge O O O Ge Ge Ge O O O Ge", "tags": "111000101010110100111100010011000101110011101011010100111101110001110000212121122211121111122121111122212111222222222221211111122122211121121222111111111111111111111111111111111111", "positions_angstrom": [[7.233, 0.62, 10.074], [1.24, 7.926, 9.98], [5.962, 3.895, 13.62], [3.056, 2.138, 5.607], [9.836, 2.84, 7.899], [6.588, 8.017, 8.856], [8.886, 6.456, 12.189], [6.633, 6.939, 7.652], [2.783, 8.23, 9.629], [5.746, 5.693, 7.164], [1.924, 4.457, 12.302], [9.728, 3.36, 6.345], [9.398, 9.959, 10.864], [8.553, 3.588, 14.029], [7.892, 8.933, 8.702], [2.805, 0.71, 11.409], [4.562, 0.267, 6.774], [6.863, 2.815, 7.839], [5.113, 7.477, 11.438], [4.653, 2.7, 16.182], [3.074, 4.772, 13.385], [6.279, 7.365, 10.3], [1.737, 2.535, 6.44], [1.404, 1.349, 7.516], [3.181, 6.99, 7.02], [0.612, 6.448, 10.228], [0.522, 5.616, 8.849], [4.098, 9.515, 7.641], [10.148, 10.316, 12.264], [3.516, 9.612, 13.33], [2.936, 9.624, 8.792], [5.341, 8.984, 8.53], [10.031, 4.957, 6.47], [0.412, 1.25, 12.305], [1.696, 6.51, 6.618], [1.567, 1.735, 11.259], [3.738, 8.126, 10.917], [4.463, 5.298, 15.534], [3.284, 7.019, 8.654], [5.412, 4.876, 8.525], [3.853, 0.587, 12.664], [0.711, 1.705, 9.911], [4.932, 6.018, 12.112], [1.871, 3.975, 7.209], [2.262, 3.184, 11.373], [6.883, 3.196, 6.245], [0.294, 6.901, 14.623], [7.482, 3.807, 12.849], [3.531, 8.483, 6.518], [6.526, 1.394, 14.835], [0.426, 2.668, 5.484], [6.713, 7.971, 13.662], [5.512, 3.273, 8.64], [0.095, 1.511, 8.472], [9.588, 6.655, 10.76], [8.04, 7.697, 12.764], [0.332, 5.471, 15.421], [1.768, 7.567, 14.46], [6.562, 4.777, 6.115], [5.333, 0.797, 11.995], [5.541, 2.684, 10.133], [8.49, 10.222, 9.526], [9.449, 0.382, 8.374], [4.343, 6.039, 6.439], [8.344, 2.953, 5.637], [6.361, 1.605, 11.034], [1.543, 5.694, 11.321], [5.649, 8.482, 12.591], [0.892, 5.282, 7.31], [4.426, 1.811, 6.398], [4.299, 2.592, 7.821], [5.72, 2.302, 5.549], [7.668, 1.685, 24.849], [4.153, 2.692, 21.104], [2.415, 0.541, 25.268], [9.514, 10.088, 19.605], [4.167, 1.692, 24.848], [5.567, 9.428, 21.624], [0.503, 2.822, 21.168], [2.412, 5.795, 25.276], [0.664, 2.945, 23.27], [9.415, 8.235, 25.217], [5.995, 6.809, 21.379], [0.992, 3.876, 19.564], [2.166, 5.534, 19.996], [5.919, 0.541, 25.271], [1.5, 0.003, 15.058], [7.536, 7.09, 16.783], [9.927, 9.075, 21.323], [7.81, 2.568, 21.241], [9.35, 3.904, 21.659], [0.662, 5.47, 23.461], [4.162, 6.945, 24.846], [2.903, 1.299, 15.767], [9.415, 9.603, 23.739], [3.832, 4.21, 17.363], [7.872, 7.588, 21.243], [5.833, 4.078, 21.575], [5.877, 5.321, 19.894], [0.606, 3.911, 13.07], [9.412, 5.793, 25.279], [0.664, 1.688, 24.849], [5.916, 9.606, 23.743], [5.994, 1.575, 21.205], [5.914, 5.797, 25.275], [2.225, 1.658, 21.362], [7.797, 1.062, 19.3], [4.262, 3.737, 19.375], [7.667, 0.22, 23.451], [5.914, 2.983, 25.223], [9.416, 2.98, 25.231], [2.414, 9.609, 23.74], [2.411, 8.236, 25.212], [0.664, 8.196, 23.259], [7.665, 6.942, 24.848], [0.664, 0.223, 23.453], [9.414, 4.352, 23.756], [7.674, 2.943, 23.27], [5.911, 8.237, 25.218], [6.196, 10.169, 17.578], [4.165, 8.197, 23.26], [7.637, 6.47, 19.504], [0.524, 4.043, 17.506], [1.013, 0.045, 19.362], [9.827, 2.521, 18.313], [5.983, -0.048, 19.959], [4.047, 6.297, 19.926], [7.669, 8.192, 23.261], [4.164, 5.469, 23.463], [3.668, 10.29, 16.772], [4.168, 0.223, 23.455], [5.915, 4.357, 23.753], [2.416, 2.982, 25.223], [4.908, 7.686, 16.489], [2.275, 6.92, 21.687], [7.39, 3.669, 19.519], [0.663, 6.944, 24.845], [7.14, 9.062, 14.784], [4.153, 7.892, 21.184], [9.413, 0.536, 25.269], [9.502, 6.639, 21.837], [7.667, 5.469, 23.462], [2.412, 4.356, 23.752], [4.166, 2.945, 23.266], [9.532, 1.404, 21.064], [3.552, 1.612, 13.885], [2.434, 0.241, 20.318], [8.707, -0.004, 16.318], [0.74, 9.158, 12.592], [2.302, 2.8, 17.011], [9.107, 10.361, 13.505], [6.15, 6.612, 14.385], [10.196, 3.983, 14.524], [2.24, 5.289, 17.873], [6.056, 6.185, 16.312], [4.721, 5.333, 13.743], [6.982, 4.575, 15.975], [7.401, 2.512, 11.906], [7.046, 0.554, 16.297], [10.075, 6.346, 13.276], [9.859, 8.052, 15.303], [5.485, 5.403, 17.874], [9.376, 8.454, 18.449], [9.65, 5.446, 17.837], [2.498, 4.152, 21.603], [4.639, 8.912, 19.219], [0.511, 7.515, 21.461], [10.486, 2.949, 15.832], [8.692, 6.866, 18.08], [8.886, 9.43, 14.94], [4.004, 0.918, 19.805], [2.654, 9.434, 21.459], [7.664, 9.315, 20.256], [1.909, 9.252, 13.918], [6.225, 3.09, 15.464], [4.728, 9.082, 17.433], [7.14, 2.219, 17.011], [0.744, 6.912, 19.8], [7.901, 5.165, 12.09], [8.145, 2.571, 18.377]]}, "run_times": ["melt and quench of 2 cells with the learned potential PET-MAD, 64 runs (180 atoms): 3,212 to 9,440 s each on 4 vCPUs (AMD EPYC, Intel Xeon).", "r²SCAN relaxation, 128 runs (180 atoms): 86 to 940 s each on 16 vCPUs (AMD EPYC, Intel Xeon).", "HSE06 single point, 4 runs (180 atoms): 495 to 1,134 s each on 16 vCPUs (AMD EPYC)."]}